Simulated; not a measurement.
{"formula": "Ca3Ir2C", "space_group": "C2/c", "property": "relaxed structure and formation energy", "method": {"name": "r²SCAN", "program": "dft", "known_error": "On alloys and other crystals with few anions or none in our tests, it missed measured formation enthalpies by 0.05 eV per atom and volumes by 1.5% on average. Its competing phases and elements may have used any of our builds. Put on one zero, their energies agreed within 0.13 meV per atom in nine of ten, but about one magnetic run in fifty ended in another state."}, "notes": ["A learned potential took the relaxation's first steps, and DFT finished it. No distortion of lower symmetry was looked for, except any that an order of spins or orbitals brings, so the crystal may be unstable against one.", "The values with spin–orbit coupling rest on a further run, with no atom moved. All the others leave it out.", "The hull is built from a list of measured and predicted phases of these elements, in the same method. Most of those were relaxed by a learned potential and then loosely by DFT, which in a few left the potential's cell as it was.", "In our tests the cohesive energies of 22 transition metals missed by 0.4 eV per atom on average, and a compound carries its elements' errors in proportion.", "The states at the Fermi level are averaged over about 0.1 eV.", "A label such as Ca1 counts that element's sites, in the structure's order.", "The formation energy is relative to fcc Ca, fcc Ir and graphite.", "Our list of phases has no other structure of this formula, so none was compared."], "structure": {"cell": {"a": 8.985, "b": 8.305, "c": 7.052, "beta": 103.4}, "sites": [["Ca", "4e", 0, 0.1099, 0.25], ["Ca", "8f", 0.1728, 0.4304, 0.9812], ["Ir", "8f", 0.1664, 0.2281, 0.6305], ["C", "4e", 0, 0.7855, 0.25]], "relaxed_in": "r²SCAN", "before_relaxation": {"source": "a calculated one from the Alexandria database", "space_group": "C2/c", "cell": {"a": 9.073, "b": 8.325, "c": 7.119, "beta": 103.63}, "sites": [["Ca", "4e", 0, 0.1107, 0.25], ["Ca", "8f", 0.1727, 0.4312, 0.9803], ["Ir", "8f", 0.1653, 0.2289, 0.6295], ["C", "4e", 0, 0.7859, 0.25]]}}, "values": {"formation_energy_eV_per_atom": -0.41, "energy_above_hull_meV_per_atom": 0, "cohesive_energy_eV_per_atom": 5.1, "band_gap_eV": 0.0, "states_at_fermi_level_per_eV_per_atom": 0.53, "unenhanced_sommerfeld_coefficient_mJ_per_K2_per_mol_of_atoms": 1.26, "density_g_per_cm3": 6.7, "volume_Å3_per_atom": 21.33, "magnetic_order": "none", "formation_energy_with_spin_orbit_eV_per_atom": -0.407, "band_gap_with_spin_orbit_eV": 0.0, "states_at_fermi_level_with_spin_orbit_per_eV_per_atom": 0.48, "dimensions_of_bonding": 3, "is_polar": false, "nearest_neighbours_Å": {"Ir–C": 1.88, "Ca–C": 2.67}, "neighbours": {"Ca1": "1 C at 2.69 Å and 6 Ir (2 at 2.92, 2 at 3.21 and 2 at 3.38 Å)", "Ca2": "2 C at 2.67 and 3.33 Å, 5 Ir at 2.98 to 3.41 Å and 3 Ca (1 at 3.29, 1 at 3.38 and 1 at 3.45 Å)", "Ir": "1 C at 1.88 Å, 1 Ir at 2.66 Å and 8 Ca at 2.92 to 3.41 Å", "C": "2 Ir at 1.88 Å (173° apart) and 5 Ca (2 at 2.67, 1 at 2.69 and 2 at 3.33 Å)"}, "lowest_mixture_of_other_formulas": [{"formula": "Ca2IrC2", "space_group": "P-3m1", "share_of_atoms": 0.417, "formation_energy_eV_per_atom": -0.371, "structure_is_by_analogy": true}, {"formula": "Ca5Ir2", "space_group": "C2/c", "share_of_atoms": 0.365, "formation_energy_eV_per_atom": -0.347, "structure_is_from": "Alexandria"}, {"formula": "CaIr2", "space_group": "P6_3/mmc", "share_of_atoms": 0.219, "formation_energy_eV_per_atom": -0.545, "structure_is_by_analogy": true}], "energy_above_that_mixture_meV_per_atom": -10}, "notes_on_the_results": {"notes": ["The relaxed crystal is itself among the listed phases, one from Alexandria.", "No lower state came from starting with parallel spins."]}, "run_times": {"relaxation_and_ground_state": ["The learned potential PET-MAD, first guess at the structure, which DFT may not use (12 atoms): 19 s on 4 vCPUs (AMD EPYC).", "r²SCAN single point, 2 runs (12 atoms): 14 s (147 k-points, light settings) and 20 s (45 k-points, spin-polarised) on 4 vCPUs (AMD EPYC).", "r²SCAN single point, 3 runs (12 atoms): from 11 s (147 k-points, spin-polarised, light settings) to 16 s (360 k-points) on 16 vCPUs (AMD EPYC), summing to 39 s.", "r²SCAN relaxation (12 atoms, 144 k-points, 7 steps): 18 s on 16 vCPUs (AMD EPYC).", "r²SCAN single point with band energies (12 atoms, 180 k-points, bands at 268 k-points): 17 s on 16 vCPUs (AMD EPYC).", "r²SCAN single point with density of states (12 atoms, 75 k-points, 600-point k-mesh for the density of states): 14 s on 16 vCPUs (AMD EPYC).", "r²SCAN+SOC single point with density of states (12 atoms, 75 k-points, 600-point k-mesh for the density of states): 50 s on 16 vCPUs (AMD EPYC).", "Together these used 40 vCPU-minutes."]}}